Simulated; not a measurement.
{"formula": "BaSrSeF2", "space_group": "P4mm", "property": "Bader charges", "method": {"name": "r²SCAN+rVV10, with Bader's analysis of the density", "program": "our DFT code", "known_error": "In our tests on over 100 crystals, our DFT code's and VASP's mean charges of an element differed by 0.01 e in the median, and by about 0.3 e at most, in perchlorates, where our DFT code's match a calculation with all the electrons."}, "notes": ["A Bader charge is not an oxidation state: in a salt it's usually smaller, and in an alloy it also counts how the atoms share the space.", "Our own script averages the atoms' charges, and gives any maximum of the density on a bond between two like atoms of a non-metal or metalloid to those atoms.", "The remaining notes are on the crystal's structure and ground state.", "The gap in r²SCAN+rVV10 is typically 20 to 30% too narrow, by our tests."], "values": {"mean_charges_e": {"Ba": 1.56, "Sr": 1.63, "Se": -1.46, "F": -0.87}, "mean_basin_volumes_Å3": {"Ba": 26.9, "Sr": 18.9, "Se": 46.2, "F": 16.8}}, "structure": {"cell": {"a": 4.482, "c": 6.491}, "sites": [["Ba", "1a", 0, 0, 0], ["Sr", "1b", 0.5, 0.5, 0.3863], ["Se", "1b", 0.5, 0.5, 0.8443], ["F", "2c", 0.5, 0, 0.2676]], "relaxed_in": "r²SCAN+rVV10", "starting_structure": "a calculated one from the Alexandria database"}, "ground_state": {"method": "r²SCAN+rVV10", "program": "our DFT code", "energy_above_hull_meV_per_atom": 124, "magnetic_order": "none"}, "notes_on_the_results": {"notes": ["The basins leave out 4% of the cell, where the density is under 0.001 electrons per bohr³."]}, "run_times": {"this_property": ["Our DFT code, r²SCAN+rVV10 single point with Bader charges (5 atoms, 294 k-points): 9 s on 4 vCPUs (AMD EPYC)."]}}